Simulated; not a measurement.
{"material": "ZrO2 with Y on 9.38% of the cation sites and V on 9.38% of the cation sites, stress-free", "series": ["Fluorite oxides with 3 Y on cation sites and 3 V on cation sites, in a cell of 32 formula units, stress-free: the host changes", "ZrO2 with 3 X on cation sites and 3 V on cation sites, in a cell of 32 formula units, stress-free: the element X changes", "ZrO2 with n Y on cation sites and n V on cation sites, in a cell of 32 formula units, stress-free: the number n changes"], "method": "Plane-wave PAW DFT in our DFT code, with static nuclei, in a neutral periodic cell of 32 formula units, Zr26Y3V3O64. Structures were searched with the learned potential PET-MAD, which also proposed the steps, and relaxed on r²SCAN+rVV10's forces at the k-point (¼, ¼, ¼). Values in r²SCAN, PBEsol and LDA are each relaxed again in that functional, on its own lattice, and HSE06's are single points on the r²SCAN+rVV10 structures. Energies, gaps and charges are taken on four k-points that include Γ, after a search for lower electronic states, which also tries spin in the main method, and in the others if the gap is narrow. A gap is between the last filled and the first empty level there, a defect's included. The smooth cutoff is centred at 570 eV, or 510 eV in HSE06. The cell's edges are free and its angles held. The polar phase's long axis is a, its polar and spacer layers alternate along b, and its polar axis is c. Space groups are those of the pure oxides. The starting state was tested for a plateau by relaxing its atoms further, towards 0.001 eV/Å, and then its cell if they moved, and any fall of over 0.5 meV per formula unit was kept. The reversed states and any minimum on a route weren't tested so. The cations are in one fixed quasi-random arrangement. Coordinations are Hoppe's effective ones, with their weighted bond lengths. The dopants' and vacancies' sites aren't searched again in the reversed state, so it can differ in energy. Uniform reversal is a climbing elastic band on which the rows of anions along c are held in step, as is the ions' net shift along a and b. The atoms are otherwise free. A barrier is its top over the starting state. That top wasn't tested for a second unstable direction, so a lower way may lie beside it. The polarisation is half the charge that a reversal moves along c, by Berry phases. Those phases, and the images' and the reversed state's energies, are at (¼, ¼, ¼). The steepest slope is the field along c at which the band's own path would run downhill throughout. Nothing is relaxed in a field, so it only estimates the intrinsic coercive field. Real films switch by nuclei and moving walls, at lower fields. The free path holds no atoms, and its barrier depends on the cell's size. It was searched with PET-MAD, on which its way between the saddles rests. The other methods have only the saddle that is highest in the main one.", "known_errors": ["The checks against measurements give mean differences, for r²SCAN+rVV10 unless another method is named. Our marks were set beforehand. A value's is in brackets, and changes between compositions or stresses have to be within 50% of their size, with 80% going the right way.", "The polarisation by the tetragonal route, against spontaneous ones inferred from Y-doped HfO2 films: 12% off on 3 values (mark 20%). This met our marks.", "That polarisation, against √3 times the remanent one of (111) HfO2 films with Ce, Y or Zr: 2.1 times as large on 5 values (mark 20%); the changes are 46% off; 2 of 2 go the right way. This missed our marks. A remanent value counts only the part of a film that is polar and switches.", "The steepest slope of a uniform reversal's energy against its polarisation, on the route where it's least, against the coercive fields along c of (111) HfO2 films with Ce, Y or Zr: 7.7 times as large on 5 values (mark 50%). This missed our marks. Films switch by nuclei and moving walls.", "Barriers have no measured values. Other dopants weren't checked, nor the effects of vacancies or strain.", "VASP's r²SCAN+rVV10 differs by 4% on 22 barriers (of 74 meV per formula unit on average).", "In undoped crystals, on 24 barriers (of 106 meV per formula unit on average), the differences from the RPA are 5% for r²SCAN+rVV10, 7% for r²SCAN, 5% for PBEsol, 9% for LDA and 12% for HSE06.", "The free path is searched twice, the second time harder, and the lower sound one is kept. ", "Our DFT code warns that the Berry phases' mesh is coarse, but 2×2×4 k-points changed 15 polarisations by 0.3% at most.", "Another quasi-random arrangement of the dopants changed 48 uniform barriers by 11% on average, and 37 meV per formula unit at most."], "doubts": ["Some of these results are doubtful; see the notes after them."], "starting_state": {"r²SCAN+rVV10": {"a_b_c_A": [5.328, 5.059, 5.103], "volume_per_cation_site_A3": 34.39, "by_element": {"Y": {"coordination": 6.7, "bond_A": 2.27, "bader_charge_e": 2.25}, "Zr": {"coordination": 6.2, "bond_A": 2.127, "bader_charge_e": 2.69}, "V": {"coordination": 4.6, "bond_A": 1.826, "bader_charge_e": 2.36}, "O": {"coordination": 3.0, "bond_A": 2.085, "bader_charge_e": -1.31}}, "mean_anion_shifts_from_fluorite_A": {"tetragonal_along_a": 0.389, "polar_along_c": 0.192, "antipolar_along_c": 0.232}}, "gap_eV": {"r²SCAN+rVV10": 2.37, "HSE06": 3.53}}, "uniform_reversal": {"by the tetragonal structure": {"motion": "The threefold oxygens go back through their fluorite sites, and the same layers end polar.", "barrier_meV_per_formula_unit": {"r²SCAN+rVV10": 19.6, "r²SCAN": 21.0, "HSE06": 22.3}, "polarisation_uC_per_cm2": {"r²SCAN+rVV10": 37.0, "r²SCAN": 33.8, "PBEsol": 39.5, "LDA": 44.0}, "steepest_slope_as_a_field_there_and_back_MV_per_cm": {"r²SCAN+rVV10": [12.5, 11.7], "r²SCAN": [13.1, 12.8], "PBEsol": [9.5, 8.3], "LDA": [9.9, 8.5]}, "reversed_state's_energy_meV_per_formula_unit": {"r²SCAN+rVV10": 10.2, "r²SCAN": 9.8, "PBEsol": 9.6, "LDA": 11.4}, "r²SCAN+rVV10": {"band": "It began as a straight one by the undistorted tetragonal structure, since a band by way of the relaxed tetragonal minimum was higher.", "anions'_mean_travel_against_the_cations_A": 0.402, "effective_charge_of_an_anion_over_that_travel_e": -1.97, "images": {"charge_switched_uC_per_cm2": [0.0, 5.6, 11.9, 18.2, 23.8, 27.9, 35.9, 37.8, 44.1, 54.5, 61.7, 68.3, 73.9], "energy_meV_per_formula_unit": [0.0, 2.5, 7.0, 10.6, 13.0, 13.8, 4.7, 8.1, 15.5, 19.5, 18.1, 13.4, 10.2], "largest_force_left_eV_per_A": 0.07}}, "top": {"r²SCAN+rVV10": {"a_b_c_A": [5.286, 5.089, 5.093], "volume_per_cation_site_A3": 34.25, "by_element": {"Y": {"coordination": 6.4, "bond_A": 2.251, "bader_charge_e": 2.25}, "Zr": {"coordination": 6.1, "bond_A": 2.128, "bader_charge_e": 2.69}, "V": {"coordination": 4.4, "bond_A": 1.805, "bader_charge_e": 2.36}, "O": {"coordination": 2.9, "bond_A": 2.083, "bader_charge_e": -1.31}}, "mean_anion_shifts_from_fluorite_A": {"tetragonal_along_a": 0.345, "polar_along_c": -0.091, "antipolar_along_c": -0.119}}, "gap_eV": {"r²SCAN+rVV10": 2.53, "HSE06": 3.7}}}, "with the layers changing roles": {"motion": "The spacer layers turn polar as the polar ones turn into spacers. Halfway is the Pbcn structure, or the tetragonal one where the antipolar shift vanishes.", "barrier_meV_per_formula_unit": {"r²SCAN+rVV10": 21.3, "r²SCAN": 20.1, "PBEsol": 23.0, "HSE06": 22.6}, "polarisation_uC_per_cm2": {"r²SCAN+rVV10": 38.4, "r²SCAN": 35.1, "PBEsol": 41.4, "LDA": 46.0}, "steepest_slope_as_a_field_there_and_back_MV_per_cm": {"r²SCAN": [3.3, 3.5], "PBEsol": [4.1, 4.7]}, "reversed_state's_energy_meV_per_formula_unit": {"r²SCAN+rVV10": 11.8, "r²SCAN": 12.1, "PBEsol": 11.5, "LDA": 13.1}, "no_field": "In r²SCAN+rVV10 and LDA the band takes another way, or is too irregular for one.", "antipolar_shift_near_halfway_A": {"r²SCAN+rVV10": 0.09, "r²SCAN": 0.1, "PBEsol": 0.06, "LDA": 0.03}, "r²SCAN+rVV10": {"anions'_mean_travel_against_the_cations_A": 0.415, "effective_charge_of_an_anion_over_that_travel_e": -1.98, "images": {"charge_switched_uC_per_cm2": [0.0, 1.7, 4.1, 7.4, 10.8, 6.5, 9.0, 16.7, 26.7, 46.2, 60.2, 69.8, 76.8], "energy_meV_per_formula_unit": [0.0, 0.5, 1.3, 2.9, 6.1, 2.5, 4.0, 7.1, 7.0, 13.4, 21.1, 16.2, 11.8], "largest_force_left_eV_per_A": 0.07}}, "top": {"r²SCAN+rVV10": {"a_b_c_A": [5.304, 5.087, 5.095], "volume_per_cation_site_A3": 34.37, "by_element": {"Y": {"coordination": 6.4, "bond_A": 2.255, "bader_charge_e": 2.25}, "Zr": {"coordination": 6.1, "bond_A": 2.125, "bader_charge_e": 2.69}, "V": {"coordination": 4.4, "bond_A": 1.81, "bader_charge_e": 2.36}, "O": {"coordination": 2.9, "bond_A": 2.078, "bader_charge_e": -1.31}}, "mean_anion_shifts_from_fluorite_A": {"tetragonal_along_a": 0.36, "polar_along_c": -0.126, "antipolar_along_c": 0.151}}, "gap_eV": {"r²SCAN+rVV10": 2.46, "HSE06": 3.61}}}, "across the cation planes": {"motion": "The threefold oxygens go on through a plane of cations, by the Pbcm structure. That moves charge the opposite way to the other two routes.", "barrier_meV_per_formula_unit": {"r²SCAN+rVV10": 98.4, "r²SCAN": 117.4, "PBEsol": 98.6, "LDA": 87.7, "HSE06": 140.5}, "polarisation_uC_per_cm2": {"r²SCAN+rVV10": 81.9, "r²SCAN": 84.2, "PBEsol": 80.1, "LDA": 78.1}, "steepest_slope_as_a_field_there_and_back_MV_per_cm": {"r²SCAN+rVV10": [12.4, 8.5], "r²SCAN": [14.0, 10.0], "PBEsol": [12.0, 8.1], "LDA": [10.2, 7.9]}, "reversed_state's_energy_meV_per_formula_unit": {"r²SCAN+rVV10": 10.3, "r²SCAN": 9.9, "PBEsol": 9.7, "LDA": 11.5}, "r²SCAN+rVV10": {"anions'_mean_travel_against_the_cations_A": 0.874, "effective_charge_of_an_anion_over_that_travel_e": -2.01, "images": {"charge_switched_uC_per_cm2": [0.0, 7.2, 16.0, 27.2, 40.6, 53.9, 67.5, 80.6, 102.6, 119.1, 131.1, 142.3, 155.5, 163.8], "energy_meV_per_formula_unit": [0.0, 6.3, 22.7, 45.6, 72.4, 84.9, 94.6, 98.2, 86.2, 70.5, 56.5, 40.6, 19.0, 10.3], "largest_force_left_eV_per_A": 0.06}}, "top": {"r²SCAN+rVV10": {"a_b_c_A": [5.266, 4.987, 5.036], "volume_per_cation_site_A3": 33.06, "by_element": {"Y": {"coordination": 6.7, "bond_A": 2.278, "bader_charge_e": 2.24}, "Zr": {"coordination": 6.3, "bond_A": 2.133, "bader_charge_e": 2.67}, "V": {"coordination": 5.2, "bond_A": 1.867, "bader_charge_e": 2.34}, "O": {"coordination": 2.9, "bond_A": 2.087, "bader_charge_e": -1.3}}, "mean_anion_shifts_from_fluorite_A": {"tetragonal_along_a": 0.367, "polar_along_c": 0.615, "antipolar_along_c": 0.617}}, "gap_eV": {"r²SCAN+rVV10": 2.13, "HSE06": 3.28}}}}, "easiest_uniform_route": {"r²SCAN+rVV10": "by the tetragonal structure or with the layers changing roles (within 2 meV)", "r²SCAN": "with the layers changing roles or by the tetragonal structure (within 2 meV)", "PBEsol": "by the tetragonal structure", "HSE06": "by the tetragonal structure or with the layers changing roles (within 2 meV)"}, "lowest_free_path_found": {"search": "PET-MAD relaxed 14 paths, towards 3 reversed states. The one that was kept, by its r²SCAN+rVV10 top, began as the route by the tetragonal structure, taken as a moving front. It has 3 high summits in PET-MAD, of which r²SCAN+rVV10 refined 1.", "barrier_meV_per_formula_unit": {"r²SCAN+rVV10": 12.5, "r²SCAN": 12.2, "PBEsol": 12.8, "LDA": 13.6, "HSE06": 11.8}, "PET-MAD": {"deepest_well_on_the_way_under_both_polar_states_meV_per_formula_unit": 41}, "r²SCAN+rVV10": {"barrier_eV_per_cell": 0.4, "barrier_over_the_lowest_uniform_one": 0.64, "rows_of_oxygen_at_the_top": {"under a fifth of the way": 0, "on their way": 3, "over four fifths of the way": 5}}, "top": {"r²SCAN+rVV10": {"a_b_c_A": [5.314, 5.079, 5.101], "volume_per_cation_site_A3": 34.41, "by_element": {"Y": {"coordination": 6.5, "bond_A": 2.257, "bader_charge_e": 2.25}, "Zr": {"coordination": 6.1, "bond_A": 2.123, "bader_charge_e": 2.69}, "V": {"coordination": 4.5, "bond_A": 1.817, "bader_charge_e": 2.36}, "O": {"coordination": 2.9, "bond_A": 2.08, "bader_charge_e": -1.31}}, "mean_anion_shifts_from_fluorite_A": {"tetragonal_along_a": 0.377, "polar_along_c": -0.141, "antipolar_along_c": -0.176}}, "gap_eV": {"r²SCAN+rVV10": 2.38, "HSE06": 3.57}}}, "changes": {"from": "ZrO2, stress-free", "the barrier to uniform reversal by the tetragonal structure, in meV per formula unit": {"r²SCAN+rVV10": -22.6, "r²SCAN": -19.8, "PBEsol": -21.3, "methods_agree_on_the_sign": "yes"}, "the barrier to uniform reversal with the layers changing roles, in meV per formula unit": "Not compared, as the two cases' bands pass by different structures halfway.", "the barrier to uniform reversal across the cation planes, in meV per formula unit": {"r²SCAN+rVV10": -30.7, "r²SCAN": -25.0, "PBEsol": -36.2, "LDA": -43.0, "HSE06": -23.3, "methods_agree_on_the_sign": "yes"}, "the barrier on the lowest free path found, in meV per formula unit": {"r²SCAN+rVV10": -29.7, "r²SCAN": -28.6, "PBEsol": -28.8, "LDA": -24.7, "HSE06": -29.1, "methods_agree_on_the_sign": "yes", "note": "The two paths differ in kind, as only one has its rows in step at its top."}, "the polarisation that reverses by the tetragonal structure, in μC/cm²": {"r²SCAN+rVV10": -16.7, "r²SCAN": -17.9, "PBEsol": -15.0, "LDA": -12.4, "methods_agree_on_the_sign": "yes"}, "the polarisation that reverses across the cation planes, in μC/cm²": {"r²SCAN+rVV10": 15.4, "r²SCAN": 16.4, "PBEsol": 13.9, "LDA": 12.0, "methods_agree_on_the_sign": "yes"}}, "r²SCAN+rVV10_structure_at_the_top_by_the_tetragonal_structure": {"cell_A": [[10.573, 0.0, 0.0], [0.0, 10.177, 0.0], [0.0, 0.0, 10.187]], "fractional_positions": {"Y": "0.9968 0.9982 0.0195; 0.4981 0.2520 0.2625; 0.4965 0.5204 0.5299", "Zr": "0.9917 0.0105 0.5130; 0.9962 0.2512 0.2598; 0.0071 0.2470 0.7714; 0.9964 0.4908 0.0154; 0.9984 0.5108 0.5192; 0.9946 0.7545 0.2652; 0.0134 0.7429 0.7723; 0.2595 0.0054 0.2612; 0.2463 0.9983 0.7656; 0.2455 0.2408 0.0143; 0.2434 0.2503 0.5265; 0.2504 0.4995 0.7711; 0.2492 0.7272 0.0329; 0.2292 0.7706 0.5090; 0.4966 0.9960 0.0200; 0.4909 0.0090 0.5170; 0.5123 0.2445 0.7675; 0.4926 0.4931 0.0117; 0.4953 0.7572 0.2703; 0.7561 0.0108 0.2729; 0.7620 0.9991 0.7712; 0.7372 0.2420 0.0188; 0.7415 0.2424 0.5303; 0.7582 0.5028 0.7625; 0.7485 0.7384 0.0230; 0.7377 0.7559 0.5083", "V": "0.2821 0.4953 0.2779; 0.5270 0.7517 0.7685; 0.7748 0.4999 0.2633", "O": "0.1434 0.1136 0.1466; 0.0967 0.1589 0.4025; 0.1431 0.1222 0.6413; 0.1121 0.1242 0.8873; 0.0839 0.3440 0.1104; 0.1808 0.4077 0.3746; 0.0941 0.3706 0.6267; 0.1538 0.3661 0.8773; 0.1739 0.5912 0.1699; 0.0767 0.6617 0.4153; 0.1597 0.6284 0.6480; 0.1011 0.6185 0.9062; 0.1042 0.8423 0.1300; 0.1412 0.9030 0.3847; 0.0835 0.8728 0.6296; 0.1767 0.8521 0.8768; 0.3886 0.1211 0.1365; 0.3480 0.1343 0.3955; 0.3935 0.1441 0.6413; 0.3558 0.0971 0.8972; 0.3306 0.3847 0.1388; 0.4183 0.4177 0.3616; 0.3418 0.3960 0.6294; 0.4009 0.3534 0.8906; 0.4160 0.6244 0.1434; 0.3283 0.6404 0.3838; 0.4167 0.6591 0.6829; 0.3395 0.5943 0.9149; 0.3493 0.8764 0.1296; 0.3944 0.8872 0.3818; 0.3313 0.9043 0.6163; 0.4355 0.8478 0.8685; 0.6393 0.0987 0.1364; 0.6083 0.1399 0.4040; 0.6431 0.1113 0.6462; 0.6055 0.1143 0.8925; 0.5867 0.3461 0.1001; 0.6871 0.3991 0.3586; 0.5992 0.3574 0.6241; 0.6591 0.3660 0.8688; 0.6740 0.5877 0.1515; 0.5895 0.6568 0.4013; 0.6601 0.6276 0.6438; 0.5939 0.6227 0.8872; 0.5918 0.8402 0.1149; 0.6418 0.8925 0.3829; 0.5780 0.8588 0.6355; 0.6757 0.8525 0.8697; 0.8810 0.1363 0.1480; 0.8536 0.1387 0.3952; 0.8936 0.1424 0.6424; 0.8544 0.1323 0.8917; 0.8366 0.3877 0.1354; 0.9318 0.4103 0.3592; 0.8445 0.3965 0.6152; 0.9050 0.3822 0.8765; 0.9129 0.6279 0.1344; 0.8317 0.6305 0.3723; 0.9036 0.6437 0.6343; 0.8524 0.6275 0.8879; 0.8406 0.8771 0.1306; 0.8969 0.8890 0.3735; 0.8272 0.9065 0.6056; 0.9166 0.8862 0.8554"}}, "notes_on_the_results": {"doubts": ["The cell that is listed as the polar phase is strongly distorted, and lies 28% of the way to the tetragonal phase. The other energies count from it.", "In LDA the band with the layers changing roles settled on another way than in r²SCAN+rVV10, so its top (24.3 meV per formula unit) isn't counted as this route's barrier.", "In PET-MAD the free path passes through a structure 41 meV per formula unit below both polar states. The barrier that is given counts from the start, and the climb out of that structure is larger."]}, "run_times": ["tighter r²SCAN+rVV10 relaxations of the phases in our DFT code, 10 runs (96 atoms): 50 to 91 s each on 8 vCPUs (AMD EPYC 9755, Intel Xeon 6975P-C).", "one route's r²SCAN+rVV10 relaxations and elastic bands in our DFT code, with starts and steps from PET-MAD, 4 runs (96 atoms): 588 to 1,680 s each on 8 vCPUs (AMD EPYC 9755).", "a search for paths with PET-MAD, and its r²SCAN+rVV10 saddles in our DFT code, 2 runs (96 atoms): 1,236 to 1,910 s each on 16 vCPUs (AMD EPYC 9755).", "r²SCAN+rVV10 single points in our DFT code, with a search for lower electronic states and Bader charges (96 atoms): 1,686 s on 8 vCPUs (AMD EPYC 9755).", "the phases, bands and saddle relaxed again in r²SCAN, in our DFT code, with steps from PET-MAD (96 atoms): 1,657 s on 8 vCPUs (AMD EPYC 9755).", "tighter r²SCAN relaxations of the phases in our DFT code (96 atoms): 228 s on 8 vCPUs (AMD EPYC 9755).", "r²SCAN single points in our DFT code, with a search for lower electronic states (96 atoms): 797 s on 8 vCPUs (AMD EPYC 9755).", "the phases, bands and saddle relaxed again in PBEsol, in our DFT code, with steps from PET-MAD (96 atoms): 2,161 s on 8 vCPUs (AMD EPYC 9755).", "tighter PBEsol relaxations of the phases in our DFT code (96 atoms): 171 s on 8 vCPUs (AMD EPYC 9755).", "PBEsol single points in our DFT code, with a search for lower electronic states (96 atoms): 187 s on 8 vCPUs (AMD EPYC 9755).", "the phases, bands and saddle relaxed again in LDA, in our DFT code, with steps from PET-MAD (96 atoms): 2,184 s on 8 vCPUs (AMD EPYC 9755).", "tighter LDA relaxations of the phases in our DFT code (96 atoms): 134 s on 8 vCPUs (AMD EPYC 9755).", "LDA single points in our DFT code, with a search for lower electronic states (96 atoms): 151 s on 8 vCPUs (AMD EPYC 9755).", "HSE06 single points in our DFT code, with a search for lower electronic states (96 atoms): 65 s on one H100.", "r²SCAN+rVV10 single points in our DFT code, with a search for lower electronic states and Berry phases (96 atoms): 2,635 s on 8 vCPUs (AMD EPYC 9755).", "r²SCAN single points in our DFT code, with a search for lower electronic states and Berry phases (96 atoms): 2,217 s on 8 vCPUs (AMD EPYC 9755).", "PBEsol single points in our DFT code, with a search for lower electronic states and Berry phases (96 atoms): 528 s on 8 vCPUs (AMD EPYC 9755).", "LDA single points in our DFT code, with a search for lower electronic states and Berry phases (96 atoms): 499 s on 8 vCPUs (AMD EPYC 9755)."]}